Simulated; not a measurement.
{"formula": "Pt2SnS6", "space_group": "C2/m", "property": "self-trapping of a carrier as a small polaron", "of": {"carrier": "electron"}, "method": {"name": "r²SCAN+rVV10 supercell at one k-point, searched from several distortions in PBEsol, with the carrier's self-interaction avoided by taking its energy from an orbital of the distorted, neutral cell and its forces from a run with a twentieth of it, and corrected for the cell's size", "program": "VASP 6.6.1, with our DFT code for the permittivities, and pydefect 0.10.1 for the correction", "known_error": "In 34 cases in oxides and halides, of which only three were free holes, it agreed with measurement on whether a carrier traps itself."}, "notes": ["A starting distortion around a single atom was calculated for Pt, and for no other element.", "The values leave out spin–orbit coupling.", "The remaining notes are on the crystal's structure and ground state.", "The gap in r²SCAN+rVV10 is typically 20 to 30% too narrow, by our tests."], "structure": {"cell": {"a": 11.417, "b": 3.579, "c": 9.937, "beta": 113.78}, "sites": [["Pt", "4i", 0.3312, 0, 0.6641], ["Sn", "2a", 0, 0, 0], ["S", "4i", 0.0165, 0, 0.2647], ["S", "4i", 0.3206, 0, 0.42], ["S", "4i", 0.3257, 0, 0.9016]], "relaxed_in": "r²SCAN+rVV10", "starting_structure": "a calculated one from the Alexandria database"}, "values": {"trapping_energy_eV": 0.0}, "ground_state": {"method": "r²SCAN+rVV10", "program": "our DFT code", "energy_above_hull_meV_per_atom": 0, "magnetic_order": "none"}, "notes_on_the_results": {"notes": ["The supercell has 54 atoms, and its images lie 10.7 Å apart. In that cell, at one mean-value k-point, away from Γ, VASP relaxed two starting distortions with PBEsol, and then with r²SCAN+rVV10 the lowest that stayed localised. In r²SCAN+rVV10, at that k-point, the undistorted cell's lowest empty orbital is 50% on Pt and 48% on S, counting only what lies within spheres about the atoms, which would miss much of it if it is s-like. The electron's level is the energy of the lowest empty orbital of the distorted, neutral cell.", "A localised electron is only metastable, and costs 0.16 eV more than a free one at the conduction-band bottom. So the trapping energy is given as 0. Its level lies 0.18 eV below that edge, and the distortion costs 0.34 eV.", "38% of its orbital is on one Pt, with 30% in all on two S nearby. The Pt's 6 bonds to S, of 2.38 to 2.40 Å, change by between −0.03 and +0.17 Å.", "These energies already include pydefect's correction for the cell's small size, mostly for the ions' polarisation beyond it. It lowers the electron's energy by 0.04 eV and deepens its level by 0.09 eV, but those parts depend on the supercell, and only the totals belong to the crystal. The correction uses a high-frequency permittivity of 6.1 to 11.8 by axis, and a static permittivity of 6.4 to 16.0 by axis."]}, "run_times": {"this_property": ["Our DFT code, r²SCAN single point, 2 runs (9 atoms): 9 s (54 k-points) and 17 s (240 k-points) on 4 vCPUs (AMD EPYC).", "Our DFT code, r²SCAN single point with band energies, 4 runs (9 atoms, 54 k-points): from 10 s (bands at 15 k-points) to 17 s (bands at 103 k-points) on 4 vCPUs (AMD EPYC), summing to 50 s.", "Our DFT code, r²SCAN DFPT Γ-point phonons, permittivity and Born charges with their ground state (9 atoms, 120 k-points, further k-points of its own for the field's response): 1.8 min on 16 vCPUs (Intel Xeon).", "pydefect, finite-size charge corrections, 3 runs: 3 to 8 s each on 4 vCPUs, summing to 18 s."]}}